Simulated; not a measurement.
{"formula": "Pb2OClF", "space_group": "Cmme", "property": "infrared spectrum", "method": {"name": "r²SCAN, from the harmonic vibrations at Γ and the Born charges", "program": "dft", "known_error": "In our tests of r²SCAN on 200 measured infrared and Raman lines of 41 crystals, half of the frequencies were within 1.6% and nine in ten within 7%, soft ones worst, but no intensity was compared with a measurement."}, "notes": ["By symmetry, the optical modes are 3Ag + 3B1g + 4B2g + 5B3g, seen in Raman spectra alone; 4B1u + 4B2u + 3B3u, seen in infrared spectra alone; and Au, seen in neither.", "Only a few kinds of bond are examined in naming a mode's motion, so it may also stretch others.", "The lines are at their harmonic, transverse frequencies. Stability away from Γ wasn't calculated. Intensities are areas, averaged over directions and for a mole of the formula as it's written. A relative one has the largest as 100, and is null where symmetry forbids the line. Brackets give the direction of the field that is absorbed. Only the main shares of the kinetic energy are given.", "The values leave out spin–orbit coupling.", "The remaining notes are on the crystal's structure and ground state.", "The gap in r²SCAN is typically 20 to 30% too narrow, by our tests.", "With spin–orbit coupling a gap in r²SCAN is usually too narrow, so it needn't be nearer the real one than the gap without."], "values": {"infrared_active_lines": 11, "strongest_line_cm-1": 287, "its_intensity_km_per_mol": 658, "total_intensity_km_per_mol": 2363, "highest_polar_longitudinal_frequency_cm-1": 463, "lines": [{"frequency_cm-1": 55, "symmetry": "B3g", "relative_intensity": null, "raman_active": true, "kinetic_energy": "Pb 100%"}, {"frequency_cm-1": 64, "symmetry": "B1g", "relative_intensity": null, "raman_active": true, "kinetic_energy": "Pb 99%"}, {"frequency_cm-1": 66, "symmetry": "B2u (∥ b)", "relative_intensity": 0, "raman_active": false, "kinetic_energy": "Pb 97%"}, {"frequency_cm-1": 67, "symmetry": "B2g", "relative_intensity": null, "raman_active": true, "kinetic_energy": "Pb 98%"}, {"frequency_cm-1": 75, "symmetry": "B2u (∥ b)", "relative_intensity": 32, "raman_active": false, "kinetic_energy": "Cl 85%"}, {"frequency_cm-1": 82, "symmetry": "B3g", "relative_intensity": null, "raman_active": true, "kinetic_energy": "Pb 56%, Cl 41%"}, {"frequency_cm-1": 82, "symmetry": "B3u (∥ a)", "relative_intensity": 35, "raman_active": false, "kinetic_energy": "Cl 88%"}, {"frequency_cm-1": 91, "symmetry": "B1u (∥ c)", "relative_intensity": 0, "raman_active": false, "kinetic_energy": "Pb 97%"}, {"frequency_cm-1": 99, "symmetry": "B1u (∥ c)", "relative_intensity": 34, "raman_active": false, "kinetic_energy": "Cl 84%"}, {"frequency_cm-1": 101, "symmetry": "B3g", "relative_intensity": null, "raman_active": true, "kinetic_energy": "Cl 57%, Pb 43%"}, {"frequency_cm-1": 110, "symmetry": "B2g", "relative_intensity": null, "raman_active": true, "kinetic_energy": "Cl 89%"}, {"frequency_cm-1": 112, "symmetry": "Ag", "relative_intensity": null, "raman_active": true, "kinetic_energy": "Pb 70%, Cl 30%"}, {"frequency_cm-1": 128, "symmetry": "Au", "relative_intensity": null, "raman_active": false, "kinetic_energy": "Pb 100%"}, {"frequency_cm-1": 128, "symmetry": "Ag", "relative_intensity": null, "raman_active": true, "kinetic_energy": "Cl 70%, Pb 30%"}, {"frequency_cm-1": 134, "symmetry": "B3u (∥ a)", "relative_intensity": 14, "raman_active": false, "kinetic_energy": "F 94%"}, {"frequency_cm-1": 145, "symmetry": "Ag", "relative_intensity": null, "raman_active": true, "kinetic_energy": "Pb 100%"}, {"frequency_cm-1": 172, "symmetry": "B2u (∥ b)", "relative_intensity": 0, "raman_active": false, "kinetic_energy": "F 84%"}, {"frequency_cm-1": 174, "symmetry": "B2g", "relative_intensity": null, "raman_active": true, "kinetic_energy": "F 84%"}, {"frequency_cm-1": 184, "symmetry": "B1g", "relative_intensity": null, "raman_active": true, "kinetic_energy": "F 86%"}, {"frequency_cm-1": 190, "symmetry": "B1u (∥ c)", "relative_intensity": 58, "raman_active": false, "kinetic_energy": "F 77%"}, {"frequency_cm-1": 240, "symmetry": "B3g", "relative_intensity": null, "raman_active": true, "kinetic_energy": "F 97%"}, {"frequency_cm-1": 287, "symmetry": "B3u (∥ a)", "relative_intensity": 100, "raman_active": false, "kinetic_energy": "O 96%", "motion": "stretches Pb–O"}, {"frequency_cm-1": 323, "symmetry": "B2g", "relative_intensity": null, "raman_active": true, "kinetic_energy": "O 93%", "motion": "stretches Pb–O"}, {"frequency_cm-1": 335, "symmetry": "B1g", "relative_intensity": null, "raman_active": true, "kinetic_energy": "O 86%", "motion": "stretches Pb–O"}, {"frequency_cm-1": 395, "symmetry": "B2u (∥ b)", "relative_intensity": 73, "raman_active": false, "kinetic_energy": "O 84%", "motion": "stretches Pb–O"}, {"frequency_cm-1": 417, "symmetry": "B1u (∥ c)", "relative_intensity": 13, "raman_active": false, "kinetic_energy": "O 83%", "motion": "stretches Pb–O"}, {"frequency_cm-1": 453, "symmetry": "B3g", "relative_intensity": null, "raman_active": true, "kinetic_energy": "O 98%", "motion": "stretches Pb–O"}]}, "structure": {"cell": {"a": 5.757, "b": 12.635, "c": 5.784}, "sites": [["Pb", "8m", 0, 0.1025, 0.2204], ["O", "4a", 0.25, 0, 0], ["Cl", "4g", 0, 0.25, 0.7845], ["F", "4b", 0.25, 0, 0.5]], "relaxed_in": "r²SCAN", "starting_structure": "a measured one from the Crystallography Open Database"}, "ground_state": {"method": "r²SCAN", "program": "dft", "energy_above_hull_meV_per_atom": 0, "magnetic_order": "none"}, "notes_on_the_results": {"notes": ["The Born charges, as means over directions and each element's atoms, are 3.10 for Pb, −2.62 for O, −1.77 for Cl and −1.81 for F. A line's dipole needn't follow from the mean Born charges, since their principal values run from −3.27 to −1.96 for O and from −2.36 to −1.44 for F."]}, "run_times": {"this_property": ["r²SCAN DFPT Γ-point phonons, permittivity and Born charges with their ground state (10 atoms, 48 k-points, further k-points of its own for the field's response): 19 s on 16 vCPUs (AMD EPYC).", "r²SCAN DFPT Γ-point phonons with their ground state (10 atoms, 200 k-points): 30 s on 16 vCPUs (AMD EPYC).", "Together these used 13 vCPU-minutes."]}}